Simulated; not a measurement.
{"formula": "PbBiNpO6", "space_group": "P4_2nm", "property": "relaxed structure and formation energy", "method": {"name": "r²SCAN", "program": "dft", "known_error": "On layered and molecular crystals in our tests, it missed measured formation enthalpies by 0.09 eV per atom on average, and without dispersion forces made volumes 4% too large."}, "notes": ["A learned potential took the relaxation's first steps, and DFT finished it. No distortion of lower symmetry was looked for, except any that an order of spins or orbitals brings, so the crystal may be unstable against one.", "The values with spin–orbit coupling rest on a further run, with no atom moved. All the others leave it out. With Pa to Cm we haven't tested the coupling's effect on the formation energy against measurement, and it can differ much between functionals and between programs.", "The hull is built from a list of measured and predicted phases of these elements, in the same method. Most of those were relaxed by a learned potential and then loosely by DFT, which in a few left the potential's cell as it was.", "In our tests the cohesive energies of Th to Cm missed by up to 1 eV per atom.", "Without spin–orbit coupling, which lowers free atoms of Tl, Pb, Bi and Po, the cohesive energy is too high.", "A label such as O1 counts that element's sites, in the structure's order.", "Our list of phases has no other structure of this formula, so none was compared.", "Neptunium has no stable isotope, so this crystal is radioactive.", "Where empty 5f levels set the gap, that in r²SCAN can be far narrower than a hybrid functional's, and we haven't tested it against measurement.", "With spin–orbit coupling a gap in r²SCAN is usually too narrow, so it needn't be nearer the real one than the gap without."], "values": {"formation_energy_eV_per_atom": -1.972, "energy_above_hull_meV_per_atom": 85, "cohesive_energy_eV_per_atom": 4.92, "band_gap_eV": 0.71, "gap_is_direct": true, "least_direct_gap_eV": 0.71, "density_g_per_cm3": 7.98, "volume_Å3_per_atom": 17.32, "magnetic_order": "none", "formation_energy_with_spin_orbit_eV_per_atom": -1.927, "band_gap_with_spin_orbit_eV": 0.6, "least_direct_gap_with_spin_orbit_eV": 0.66, "dimensions_of_bonding": 2, "is_polar": true, "nearest_neighbours_Å": {"Np–O": 1.9, "Bi–O": 2.1, "Pb–O": 2.33}, "neighbours": {"Pb": "6 O (2 at 2.33, 2 at 2.43 and 2 at 2.87 Å)", "Bi": "4 O (2 at 2.10 and 2 at 2.35 Å, the nearest two 86° apart) [BiO₄, all to one side, with angles of 86, 87 and 172°]", "Np": "6 O (2 at 1.90, 2 at 1.94 and 2 at 2.26 Å) [NpO₆ octahedron, uneven bonds, angles 85 to 94°]", "O1": "1 Np at 1.90 Å and 1 Pb at 2.43 Å", "O2": "1 Np at 1.94 Å, 1 Bi at 2.35 Å and 1 Pb at 2.87 Å", "O3": "1 Bi at 2.10 Å, 1 Np at 2.26 Å and 1 Pb at 2.33 Å"}, "shortest_distances_of_other_pairs_Å": {"Pb–Bi": 3.38, "Pb–Np": 3.95}, "lowest_mixture_of_other_formulas": [{"formula": "Bi2NpO6", "space_group": "Pca2_1", "share_of_atoms": 0.5, "formation_energy_eV_per_atom": -2.12, "structure_is_by_analogy": true}, {"formula": "PbNpO4", "space_group": "Pbcm", "share_of_atoms": 0.333, "formation_energy_eV_per_atom": -2.509, "structure_is_by_analogy": true}, {"formula": "PbO2", "space_group": "P4_2/mnm", "share_of_atoms": 0.167, "formation_energy_eV_per_atom": -0.964, "structure_is_from": "the Materials Project"}], "energy_above_that_mixture_meV_per_atom": 85}, "structure": {"cell": {"a": 5.206, "c": 11.503}, "sites": [["Pb", "2a", 0, 0, 0], ["Bi", "2a", 0, 0, 0.2941], ["Np", "2a", 0, 0, 0.6566], ["O", "4c", 0.1741, 0.1741, 0.5346], ["O", "4c", 0.1819, 0.1819, 0.7791], ["O", "4c", 0.1933, 0.1933, 0.1605]], "relaxed_in": "r²SCAN", "before_relaxation": {"source": "a calculated one from the Alexandria database", "space_group": "P4_2nm", "cell": {"a": 5.27, "c": 11.219}, "sites": [["Pb", "2a", 0, 0, 0], ["Bi", "2a", 0, 0, 0.3062], ["Np", "2a", 0, 0, 0.6603], ["O", "4c", 0.1735, 0.1735, 0.5307], ["O", "4c", 0.1832, 0.1832, 0.7885], ["O", "4c", 0.2021, 0.2021, 0.1669]]}}, "notes_on_the_results": {"notes": ["Through its 6 O, Pb shares edges with 1 Bi and 1 Np, and corners with 2 Bi and 4 Np. Through its 4 O, Bi shares an edge with 1 Pb, and corners with 2 Pb and 4 Np. Through its 6 O, Np shares an edge with 1 Pb, and corners with 4 Pb and 4 Bi.", "The strongest bonds, judged by their lengths, form layers, and the shortest contact between those is Pb–O at 2.87 Å.", "The formation energy is relative to fcc Pb, rhombohedral Bi, α-Np and O₂ molecules.", "No moments survive from a start with parallel spins.", "The band gap is direct, at A. The conduction bands are as low at M, to within 0.01 eV.", "Spin–orbit coupling changes the gap by at most a third, and on average narrows the direct gaps by under a third of the least one, so the bands are taken not to be inverted by it."]}, "run_times": {"relaxation_and_ground_state": ["The learned potential PET-OMat, first guess at the structure, which DFT may not use (18 atoms): 10 s on 4 vCPUs (Intel Xeon).", "r²SCAN single point, 3 runs (18 atoms): from 42 s (75 k-points) to 1.8 min (32 k-points, spin-polarised) on 4 vCPUs (Intel Xeon), summing to 3.7 min.", "r²SCAN single point (18 atoms, 32 k-points, spin-polarised): 41 s on 16 vCPUs (Intel Xeon).", "r²SCAN relaxation, 3 runs (18 atoms): from 25 s (128 k-points, 2 steps) to 71 s (64 k-points, 9 steps) on 16 vCPUs (Intel Xeon), summing to 2.4 min.", "r²SCAN single point with band energies (18 atoms, 72 k-points, bands at 63 k-points): 23 s on 16 vCPUs (AMD EPYC).", "r²SCAN single point with band energies (18 atoms, 72 k-points, bands at 13 k-points): 63 s on 4 vCPUs (Intel Xeon).", "r²SCAN+SOC single point with band energies, 2 runs (18 atoms, 75 k-points): 66 s (bands at 11 k-points) and 3.3 min (with a search for the band edges over many further k-points) on 16 vCPUs.", "Together these used 2.4 vCPU-hours."]}}